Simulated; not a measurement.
{"formula": "Cd(OH)Cl", "space_group": "P6_3mc", "property": "electronic permittivity and Born charges", "method": {"name": "HSE06 perturbation theory, with the ions held, on the structure from r²SCAN+rVV10", "program": "dft", "known_error": "In our tests of HSE06 on 19 crystals without moments, the electronic permittivity was typically 2% from the measured one, and at worst 35% too low, but no tested crystal was molecular or hydrogen-bonded."}, "notes": ["The indices and the reflectance, at normal incidence, hold well below the gap and above the vibrations, and the polarisability is by Clausius and Mossotti's relation. A single permittivity is a mean over directions, and the single index and the reflectance follow from the mean electronic permittivity. The principal indices are listed lowest first, and the birefringence is their spread.", "Tensors have x along a and y in the plane of a and b, and a Born tensor is that of the atom at its site's listed position, with a row for each direction of the field.", "The structure's stability wasn't tested in HSE06.", "The remaining notes are on the crystal's structure and ground state.", "The gap in r²SCAN+rVV10 is typically 20 to 30% too narrow, by our tests."], "values": {"electronic_permittivity": 3.27, "refractive_index": 1.81, "principal_refractive_indices": [1.772, 1.826, 1.826], "birefringence": 0.054, "reflectance_below_the_gap": 0.083, "electronic_polarisability_Å3_per_formula_unit": 6.06, "electronic_permittivity_tensor": [[3.34, 0, 0], [0, 3.34, 0], [0, 0, 3.14]], "born_charges_e": [{"site": "Cd", "mean": 2.42, "tensor": [[2.54, 0, 0], [0, 2.54, 0], [0, 0, 2.16]]}, {"site": "O", "mean": -1.61, "tensor": [[-1.66, 0, 0], [0, -1.66, 0], [0, 0, -1.51]]}, {"site": "H", "mean": 0.45, "tensor": [[0.4, 0, 0], [0, 0.4, 0], [0, 0, 0.56]]}, {"site": "Cl", "mean": -1.26, "tensor": [[-1.28, 0, 0], [0, -1.28, 0], [0, 0, -1.21]]}]}, "structure": {"cell": {"a": 3.674, "c": 10.079}, "sites": [["Cd", "2b", "1/3", "2/3", 0], ["O", "2a", 0, 0, 0.0773], ["H", "2a", 0, 0, 0.1735], ["Cl", "2b", "1/3", "2/3", 0.3311]], "relaxed_in": "r²SCAN+rVV10", "starting_structure": "a measured one from the Crystallography Open Database"}, "ground_state": {"method": "r²SCAN+rVV10", "program": "dft", "energy_above_hull_meV_per_atom": 0, "magnetic_order": "none"}, "run_times": {"this_property": ["HSE06 single point (8 atoms, 32 k-points): 10 s on 16 vCPUs (AMD EPYC).", "HSE06 DFPT permittivity and Born charges with their ground state (8 atoms, 32 k-points, further k-points of its own for the field's response): 41 s on 16 vCPUs (AMD EPYC).", "Together these used 14 vCPU-minutes."]}}